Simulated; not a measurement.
{"series": "Ions by the loss of H from ZrHX, in the gas", "what_changes": "the ligand X", "about": "These values are gathered from the members' own records, and the series may have further members that aren't given here. A pair of members is compared in the methods that have both. The methods disagree on it if two put it in opposite orders, each by more than any stated margin, and it's otherwise too close to tell if one is within that margin. Signs are counted likewise. A percentage is null where the mean size is within the margin. Agreement between methods doesn't show that they're right.", "quantities": [{"quantity": "the threshold at 0 K of dissociative attachment, with the electron on what is lost, in eV", "methods_and_checks": ["A threshold is the least energy that an electron has to bring for the parts at rest, with no barrier or resonance calculated, and a negative one means that the step gives out energy. Single points in PySCF, in a triple-zeta basis with diffuse functions (quadruple zeta for CCSD(T)), on ωB97X-D3(BJ) structures, with a shared spin–orbit shift and, unless the value is vertical, zero-point energy. A member may never have been made. Each ion has the lowest form that any start reached. Other isomers weren't searched for, and may lie lower. Thresholds of attachment aren't checked against measurements."], "members": [{"member": "e⁻ + ZrCpH → ZrCp + H⁻ (X = Cp)", "note": "The doublet of ZrCp lies too close to its quartet to be sure of its spin.", "ωB97M-V": 2.49, "PBE0-D3(BJ)": 2.41, "r²SCAN-D4": 2.38, "B2GP-PLYP-D3(BJ)": 2.74, "CCSD(T)": 2.55}, {"member": "e⁻ + ZrH2 → ZrH + H⁻ (X = H)", "note": "The doublet of ZrH lies too close to its quartet to be sure of its spin.", "ωB97M-V": 2.29, "PBE0-D3(BJ)": 2.28, "r²SCAN-D4": 2.19, "B2GP-PLYP-D3(BJ)": 2.48, "CCSD(T)": 2.35}, {"member": "e⁻ + ZrHF → ZrF + H⁻ (X = F)", "note": "The methods disagree on the spin of ZrF: the quartet is lower in PBE0-D3(BJ) and r²SCAN-D4, by up to 0.18 eV. The relaxed ZrF is taken as the doublet in every method. In the reference determinant of B2GP-PLYP-D3(BJ), ZrF is a mixture of spins (⟨S²⟩ is 0.92, against 0.75 for a pure doublet), which makes B2GP-PLYP-D3(BJ) less sure.", "ωB97M-V": 2.18, "PBE0-D3(BJ)": 2.55, "r²SCAN-D4": 2.4, "B2GP-PLYP-D3(BJ)": 2.39, "CCSD(T)": 2.07}, {"member": "e⁻ + ZrHCl → ZrCl + H⁻ (X = Cl)", "note": "The doublet of ZrCl lies too close to its quartet to be sure of its spin.", "ωB97M-V": 2.37, "PBE0-D3(BJ)": 2.37, "r²SCAN-D4": 2.29, "B2GP-PLYP-D3(BJ)": 2.57, "CCSD(T)": 2.45}], "agreement": {"margin": 0.05, "all methods": {"on_each_member's_sign": {"agree": 4, "disagree": 0}, "on_each_pair's_order": {"agree": 2, "disagree": 3, "too_close_to_tell": 1}}, "PBE0-D3(BJ) against ωB97M-V": {"on_each_member's_sign": {"agree": 4, "disagree": 0}, "on_each_pair's_order": {"agree": 2, "disagree": 3, "too_close_to_tell": 1}, "mean_difference": 0.07, "mean_absolute_difference_as_percent_of_the_mean_size": 4.9, "mean_absolute_difference_in_changes_between_members_as_percent_of_their_mean_size": 134.7}, "r²SCAN-D4 against ωB97M-V": {"on_each_member's_sign": {"agree": 4, "disagree": 0}, "on_each_pair's_order": {"agree": 3, "disagree": 2, "too_close_to_tell": 1}, "mean_difference": -0.0175, "mean_absolute_difference_as_percent_of_the_mean_size": 5.5, "mean_absolute_difference_in_changes_between_members_as_percent_of_their_mean_size": 100.0}, "B2GP-PLYP-D3(BJ) against ωB97M-V": {"on_each_member's_sign": {"agree": 4, "disagree": 0}, "on_each_pair's_order": {"agree": 6, "disagree": 0}, "mean_difference": 0.212, "mean_absolute_difference_as_percent_of_the_mean_size": 9.1, "mean_absolute_difference_in_changes_between_members_as_percent_of_their_mean_size": 18.8}, "CCSD(T) against ωB97M-V": {"on_each_member's_sign": {"agree": 4, "disagree": 0}, "on_each_pair's_order": {"agree": 6, "disagree": 0}, "mean_difference": 0.0225, "mean_absolute_difference_as_percent_of_the_mean_size": 3.3, "mean_absolute_difference_in_changes_between_members_as_percent_of_their_mean_size": 56.4}}}, {"quantity": "the threshold at 0 K of dissociative ionisation, in eV", "methods_and_checks": ["A threshold is the least energy that an electron has to bring for the parts at rest, with no barrier or resonance calculated, and a negative one means that the step gives out energy. Single points in PySCF, in a triple-zeta basis with diffuse functions (quadruple zeta for CCSD(T)), on ωB97X-D3(BJ) structures, with a shared spin–orbit shift and, unless the value is vertical, zero-point energy. A member may never have been made. Each ion has the lowest form that any start reached. Other isomers weren't searched for, and may lie lower. The check that follows covers only the members that are marked as within it. On 16 measured thresholds of dissociative ionisation (of halomethanes, three hydrides and three carbonyls), ωB97M-V is off by a mean of 0.25 eV (2.1%), which passes the limit of 3% that was set beforehand, as do its trends."], "members": [{"member": "e⁻ + ZrCpH → ZrCp⁺ + H + 2 e⁻ (X = Cp)", "ωB97M-V": 8.6, "PBE0-D3(BJ)": 8.47, "r²SCAN-D4": 8.55, "B2GP-PLYP-D3(BJ)": 8.57, "CCSD(T)": 8.71}, {"member": "e⁻ + ZrH2 → ZrH⁺ + H + 2 e⁻ (X = H)", "ωB97M-V": 9.47, "PBE0-D3(BJ)": 9.52, "r²SCAN-D4": 9.67, "B2GP-PLYP-D3(BJ)": 9.5, "CCSD(T)": 9.63}, {"member": "e⁻ + ZrHF → ZrF⁺ + H + 2 e⁻ (X = F)", "ωB97M-V": 9.71, "PBE0-D3(BJ)": 9.68, "r²SCAN-D4": 9.73, "B2GP-PLYP-D3(BJ)": 9.6, "CCSD(T)": 9.69}, {"member": "e⁻ + ZrHCl → ZrCl⁺ + H + 2 e⁻ (X = Cl)", "ωB97M-V": 9.65, "PBE0-D3(BJ)": 9.58, "r²SCAN-D4": 9.63, "B2GP-PLYP-D3(BJ)": 9.54, "CCSD(T)": 9.65}], "agreement": {"margin": 0.05, "all methods": {"on_each_member's_sign": {"agree": 4, "disagree": 0}, "on_each_pair's_order": {"agree": 4, "disagree": 0, "too_close_to_tell": 2}}, "PBE0-D3(BJ) against ωB97M-V": {"on_each_member's_sign": {"agree": 4, "disagree": 0}, "on_each_pair's_order": {"agree": 6, "disagree": 0}, "mean_difference": -0.045, "mean_absolute_difference_as_percent_of_the_mean_size": 0.7, "mean_absolute_difference_in_changes_between_members_as_percent_of_their_mean_size": 16.5}, "r²SCAN-D4 against ωB97M-V": {"on_each_member's_sign": {"agree": 4, "disagree": 0}, "on_each_pair's_order": {"agree": 5, "disagree": 0, "too_close_to_tell": 1}, "mean_difference": 0.0375, "mean_absolute_difference_as_percent_of_the_mean_size": 0.8, "mean_absolute_difference_in_changes_between_members_as_percent_of_their_mean_size": 22.5}, "B2GP-PLYP-D3(BJ) against ωB97M-V": {"on_each_member's_sign": {"agree": 4, "disagree": 0}, "on_each_pair's_order": {"agree": 5, "disagree": 0, "too_close_to_tell": 1}, "mean_difference": -0.055, "mean_absolute_difference_as_percent_of_the_mean_size": 0.7, "mean_absolute_difference_in_changes_between_members_as_percent_of_their_mean_size": 14.2}, "CCSD(T) against ωB97M-V": {"on_each_member's_sign": {"agree": 4, "disagree": 0}, "on_each_pair's_order": {"agree": 4, "disagree": 0, "too_close_to_tell": 2}, "mean_difference": 0.0625, "mean_absolute_difference_as_percent_of_the_mean_size": 0.8, "mean_absolute_difference_in_changes_between_members_as_percent_of_their_mean_size": 18.5}}}, {"quantity": "the threshold at 0 K of dissociative attachment, with the electron on what remains, in eV", "methods_and_checks": ["A threshold is the least energy that an electron has to bring for the parts at rest, with no barrier or resonance calculated, and a negative one means that the step gives out energy. Single points in PySCF, in a triple-zeta basis with diffuse functions (quadruple zeta for CCSD(T)), on ωB97X-D3(BJ) structures, with a shared spin–orbit shift and, unless the value is vertical, zero-point energy. A member may never have been made. Each ion has the lowest form that any start reached. Other isomers weren't searched for, and may lie lower. Thresholds of attachment aren't checked against measurements."], "members": [{"member": "e⁻ + ZrCpH → ZrCp⁻ + H (X = Cp)", "note": "In ωB97M-V, ZrCp⁻ is a mixture of spins (⟨S²⟩ is 2.20, against 2.00 for a pure triplet), and no energy is corrected for that.", "ωB97M-V": 2.61, "PBE0-D3(BJ)": 2.38, "r²SCAN-D4": 2.41, "B2GP-PLYP-D3(BJ)": 2.57, "CCSD(T)": 2.39}, {"member": "e⁻ + ZrH2 → ZrH⁻ + H (X = H)", "note": "In the reference determinant of B2GP-PLYP-D3(BJ), ZrH⁻ is a mixture of spins (⟨S²⟩ is 2.27, against 2.00 for a pure triplet), which makes B2GP-PLYP-D3(BJ) less sure.", "ωB97M-V": 2.3, "PBE0-D3(BJ)": 2.25, "r²SCAN-D4": 2.26, "B2GP-PLYP-D3(BJ)": 2.3, "CCSD(T)": 2.13}, {"member": "e⁻ + ZrHF → ZrF⁻ + H (X = F)", "note": "In the reference determinant of B2GP-PLYP-D3(BJ), ZrF⁻ is a mixture of spins (⟨S²⟩ is 2.21, against 2.00 for a pure triplet), which makes B2GP-PLYP-D3(BJ) less sure.", "ωB97M-V": 2.16, "PBE0-D3(BJ)": 2.14, "r²SCAN-D4": 2.23, "B2GP-PLYP-D3(BJ)": 2.19, "CCSD(T)": 2.01}, {"member": "e⁻ + ZrHCl → ZrCl⁻ + H (X = Cl)", "note": "In the reference determinant of B2GP-PLYP-D3(BJ), ZrCl⁻ is a mixture of spins (⟨S²⟩ is 2.22, against 2.00 for a pure triplet), which makes B2GP-PLYP-D3(BJ) less sure.", "ωB97M-V": 2.0, "PBE0-D3(BJ)": 2.01, "r²SCAN-D4": 2.07, "B2GP-PLYP-D3(BJ)": 2.0, "CCSD(T)": 1.88}], "agreement": {"margin": 0.05, "all methods": {"on_each_member's_sign": {"agree": 4, "disagree": 0}, "on_each_pair's_order": {"agree": 5, "disagree": 0, "too_close_to_tell": 1}}, "PBE0-D3(BJ) against ωB97M-V": {"on_each_member's_sign": {"agree": 4, "disagree": 0}, "on_each_pair's_order": {"agree": 6, "disagree": 0}, "mean_difference": -0.0725, "mean_absolute_difference_as_percent_of_the_mean_size": 3.4, "mean_absolute_difference_in_changes_between_members_as_percent_of_their_mean_size": 38.1}, "r²SCAN-D4 against ωB97M-V": {"on_each_member's_sign": {"agree": 4, "disagree": 0}, "on_each_pair's_order": {"agree": 5, "disagree": 0, "too_close_to_tell": 1}, "mean_difference": -0.025, "mean_absolute_difference_as_percent_of_the_mean_size": 4.2, "mean_absolute_difference_in_changes_between_members_as_percent_of_their_mean_size": 46.7}, "B2GP-PLYP-D3(BJ) against ωB97M-V": {"on_each_member's_sign": {"agree": 4, "disagree": 0}, "on_each_pair's_order": {"agree": 6, "disagree": 0}, "mean_difference": -0.0025, "mean_absolute_difference_as_percent_of_the_mean_size": 0.8, "mean_absolute_difference_in_changes_between_members_as_percent_of_their_mean_size": 10.7}, "CCSD(T) against ωB97M-V": {"on_each_member's_sign": {"agree": 4, "disagree": 0}, "on_each_pair's_order": {"agree": 6, "disagree": 0}, "mean_difference": -0.165, "mean_absolute_difference_as_percent_of_the_mean_size": 7.3, "mean_absolute_difference_in_changes_between_members_as_percent_of_their_mean_size": 16.2}}}]}